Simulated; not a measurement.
{"formula": "CaCu8In3", "space_group": "R3m", "property": "optical response and colour of a metal", "method": {"name": "r²SCAN", "program": "dft", "known_error": "In our tests on 21 metals, its reflectance near 633 nm missed the measured one by 4 percentage points in the median, but by 19 to 28 in copper, TiN and AuAl₂, and in an earlier test by 38 in VN."}, "notes": ["The spectrum is that of independent particles, without local fields or spin–orbit coupling. The free electrons' damping isn't calculated, but taken as 0.1 eV. The transitions between bands are smeared by 0.1 eV, and their lifetimes, which would smooth peaks and dips, are left out.", "A reflectance is a flat surface's at normal incidence, and the colour is that of its mirror reflection in daylight. They and ε are means over polarisations. The film is free-standing and has that mean ε, and the sunlight is AM1.5G. The sphere is far smaller than the wavelength, and a value for a range is a mean over photon energy.", "r²SCAN puts the filled d bands of Cu too high, so any transitions from them begin too low, in a true metal by some tenths of an eV.", "The lowest plasmon is taken as the first energy at which ε₁ rises through zero with an ε₂ under 2, or under 5 if that zero is sharp. The strongest peak of energy loss can lie far higher. Over 8 eV ε₁ often grazes zero, so the plasmon can be many eV wide, and another zero could have counted. Its energy hasn't been tested against measurement."], "values": {"unscreened_plasma_energy_of_free_electrons_eV": 4.7, "least_unscreened_plasma_energy_over_polarisations_eV": 4.65, "polarisation_of_plasmon_and_onset": "none, as they are those of the mean ε", "lowest_plasmon_eV": 12.46, "interband_onset_eV": null, "reflectance_percent": {"450 nm": 62, "550 nm": 67, "633 nm": 67, "650 nm": 67}, "permittivity_at_633_nm": {"ε1": -11, "ε2": 25}, "interband_ε2": {"0.5 eV": 110, "0.75 eV": 54, "1 eV": 38, "1.25 eV": 26, "1.5 eV": 30, "2 eV": 24, "3 eV": 11, "5 eV": 5.6}, "plasmonic_quality_−ε1/ε2_at_633_nm": 0.46, "colour_CIELAB": {"L*": 85, "a*": 0, "b*": 4, "C*": 4}, "sunlight_absorbed_by_an_opaque_piece_percent": 32, "daylight_through_a_10_nm_film_percent": 20, "width_of_hyperbolic_range_eV": 0.0, "absorption_of_a_small_sphere_in_water_um2_per_um3": {"400 to 700 nm": 15, "700 to 1350 nm": 4.2}, "mean_interband_ε2_from_800_to_2500_nm": 44}, "structure": {"cell": {"a": 5.029, "c": 24.807}, "sites": [["Ca", "3a", 0, 0, 0], ["Cu", "3a", 0, 0, 0.1871], ["Cu", "3a", 0, 0, 0.6878], ["Cu", "9b", 0.1654, 0.8346, 0.7722], ["Cu", "9b", 0.1676, 0.8324, 0.2688], ["In", "3a", 0, 0, 0.377], ["In", "3a", 0, 0, 0.4995], ["In", "3a", 0, 0, 0.8742]], "relaxed_in": "r²SCAN", "starting_structure": "a calculated one from the Alexandria database"}, "ground_state": {"method": "r²SCAN", "program": "dft", "energy_above_hull_meV_per_atom": 60, "magnetic_order": "none"}, "notes_on_the_results": {"notes": ["The free electrons' plasma energy is 4.70 eV (4.7 across c and 4.6 along c). With the transitions between bands, the lowest plasmon lies at 12.46 eV, where the mean ε₁ rises through zero and ε₂, with the free electrons' part, is 1.0.", "The mean ε₂ of the transitions between bands is already over 1 at 0.3 eV, the lowest energy that is looked at, so no onset is given. A clear window, in which it stays under 1 just above the plasmon, is looked for only where the plasmon lies under 5 eV.", "At 633 nm, depending on the polarisation, it reflects 68% across c and 65% along c, a contrast of 2 points by the unrounded values.", "The absorption of a small sphere of it in water has no strong, clear peak between 0.5 and 5 eV, but rises to 95 μm² per μm³ by 5 eV. The sphere's plasmon needs ε₁ near −3.5 and a small ε₂."]}, "run_times": {"this_property": ["r²SCAN single point with independent-particle optics (12 atoms, 392 k-points, 163 bands, k·p interpolation between the k-points): 2.5 min on 4 vCPUs (AMD EPYC)."]}}